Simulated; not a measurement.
{"formula": "Ba2ZnMoN4", "space_group": "Pmmn", "property": "large polarons", "method": {"name": "r²SCAN, by Fröhlich's model and Feynman's solution of it, from the band masses, the Born charges and the vibrations at Γ", "program": "dft", "known_error": "In our tests on six simple semiconductors and halides, the electrons' coupling lay within 20% of the value that follows from measurements in five (listed by Devreese, arXiv:cond-mat/0004497) and was half of it in CuCl (whose measured phonon we took from memory), and holes, edges of d or f bands and compounds of Pb, Bi or Po weren't tested."}, "notes": ["Masses are in electron masses, at the polar phonons' energy from each band edge, and α is the Fröhlich coupling. The model leaves out short-range forces, which can trap a carrier whatever its α.", "Here k is in the reciprocal vectors of the cell that is given.", "The remaining notes are on the crystal's structure and ground state.", "The gap in r²SCAN is typically 20 to 30% too narrow, by our tests."], "caution": "Some of these results are doubtful; see the notes after them.", "structure": {"origin_choice": 2, "cell": {"a": 6, "b": 7.089, "c": 6.535}, "sites": [["Ba", "4e", 0.25, 0.5018, 0.2431], ["Zn", "2a", 0.25, 0.25, 0.6925], ["Mo", "2b", 0.25, 0.75, 0.6832], ["N", "4e", 0.25, 0.5206, 0.8311], ["N", "4f", 0.5054, 0.25, 0.4866]], "relaxed_in": "r²SCAN", "starting_structure": "a calculated one from the Alexandria database"}, "values": {"electron_frohlich_coupling": 1.78, "electron_polaron_binding_meV": 88, "electron_polaron_mass_m_e": 1.2, "hole_frohlich_coupling": 3.11, "hole_polaron_binding_meV": 158, "hole_polaron_mass_m_e": 5.5, "mean_longitudinal_polar_phonon_meV": 49}, "ground_state": {"method": "r²SCAN", "program": "dft", "energy_above_hull_meV_per_atom": 23, "magnetic_order": "none"}, "notes_on_the_results": {"notes": ["ε∞ is 5.98 and ε₀ is 16.1, and 1/ε∞ − 1/ε₀, as a mean over directions, is 0.104. The longitudinal polar modes that screen most lie between 25 and 102 meV. One mean stands for them only roughly.", "Electrons, at the zone-boundary point k = (0, 0, 0.5): the conductivity mass is 0.76, and α uses ⟨√m⟩² = 0.96. Summed over the polar modes, α is 1.78, and with a mean phonon of 48 meV the length √(ħ/2mω) is 9.1 Å. The polaron is bound by 88.3 meV, and its mass is 1.2. With the band's anisotropy, the coupling adds to the polaron's mass, to first order, as α = 2.22 would in a round band. By direction and band, the masses run from about 0.42 to 4.1 or more, so one mass stands for them only roughly.", "Holes, at a point near k = (0.15, 0, 0.5): the conductivity mass is 2.7, and α uses ⟨√m⟩² = 2.9. Summed over the polar modes, α is 3.11, and with a mean phonon of 48 meV the length √(ħ/2mω) is 5.2 Å. The polaron is bound by 158 meV, and its mass is 5.5. By direction and band, the masses run from about 2.0 to 6.4 or more, so one mass stands for them only roughly. So heavy a carrier, with so short a length, may really be a small polaron, which this model doesn't describe.", "Each band within 0.12 eV of an edge is calculated out to 0.4 Å⁻¹ from it, and interpolated smoothly between the calculated directions. The conductivity mass is from the carriers' mean squared speed in those bands, by Boltzmann's weights. Their kT is set to two fifths of the phonons' energy, so that a parabolic band's current would be carried at that energy.", "For the coupling and the range of masses, a band is taken as a parabola in each direction, which understates α and the polaron's mass where it flattens further out. Where it doesn't reach the phonons' energy, the parabola is fitted where it comes nearest to that, and is rough. In the coupling, a split-off band counts by its Boltzmann factor at 300 K, or is left out if it's over 0.04 eV away and flat in some direction. A polaron's mass is the conductivity mass times the factor that Feynman's whole solution gives for the ellipsoid that best fits its band.", "With so narrow a calculated gap, ε∞ and a light band's mass can be far off, and the polarons' values with them."]}, "run_times": {"this_property": ["r²SCAN DFPT Γ-point phonons, permittivity and Born charges with their ground state (16 atoms, 96 k-points, further k-points of its own for the field's response): 55 s on 16 vCPUs (Intel Xeon).", "r²SCAN single point with band energies, 2 runs (16 atoms, 36 k-points): 9 s (bands at 56 k-points) and 14 s (bands at 197 k-points) on 16 vCPUs (Intel Xeon).", "r²SCAN single point with band energies (16 atoms, 36 k-points, bands at 1 k-point): 16 s on 4 vCPUs (Intel Xeon).", "Together these used 22 vCPU-minutes."]}}